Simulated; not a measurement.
{"formula": "Mn3V2O8", "space_group": "Cmce", "property": "refractive index and optical absorption", "method": {"name": "r²SCAN+U by independent particles, moved to HSE06's gap, without excitons, local fields, phonons or spin–orbit coupling", "program": "dft", "known_error": "We have no test on magnets, and in our tests on 54 other crystals with direct gaps over 1.2 eV, it missed the refractive index measured below the gap by 3% on average."}, "notes": ["In a magnet one shift for all transitions is crude, and those within an ion's own shell, which colour many such crystals, are missing.", "The onsets share the error of HSE06's gap. In our tests on 44 magnetic insulators of 3d metals, HSE06 missed the measured gap, mostly an edge of absorption, by 0.7 eV on average, and was usually too wide.", "Coordinates of k are in the reciprocal axes of the conventional cell.", "The remaining notes are on the crystal's structure and ground state.", "A non-collinear magnetic order, of which none was calculated, may be lower.", "In our tests on oxides of divalent Mn or Ni, the gap in r²SCAN with a U was mostly too narrow, by up to 1.8 eV.", "r²SCAN+U can choose the wrong magnetic order, or give one to a crystal that really has none."], "caution": "The crystal's structure or ground state is in some doubt; see the notes after the results.", "structure": {"cell": {"a": 6.223, "b": 11.736, "c": 8.473}, "sites": [["Mn", "4a", 0, 0, 0], ["Mn", "8e", 0.25, 0.1365, 0.25], ["V", "8f", 0, 0.121, 0.6188], ["O", "8f", 0, 0.0018, 0.7499], ["O", "8f", 0, 0.2466, 0.7235], ["O", "16g", 0.2239, 0.1173, 0.5027]], "relaxed_in": "r²SCAN+U (U = 1.7 eV on Mn and 1 eV on V)", "starting_structure": "a measured one from the Crystallography Open Database"}, "values": {"refractive_index_at_long_wavelengths": 2.23, "electronic_permittivity": 4.98, "refractive_index_at_589_nm": 2.36, "birefringence_at_long_wavelengths": 0.018, "birefringence_at_589_nm": 0.002, "abbe_number": 11, "onset_of_direct_absorption_at_1_per_μm_eV": 3.07, "onset_above_band_gap_eV": 0.09, "onset_of_direct_absorption_at_10_per_μm_eV": 3.43, "direct_absorption_at_589_nm_per_μm": 0, "efficiency_of_an_ideal_solar_cell_0.5_μm_thick_by_direct_absorption_percent": 3.6}, "ground_state": {"method": "r²SCAN+U", "program": "dft", "energy_above_hull_meV_per_atom": 0, "magnetic_order": "ferrimagnetic", "kind_of_order_is_decided_in_this_method": false}, "notes_on_the_results": {"notes": ["Every transition is moved up by 1.00 eV, which makes the least direct gap 3.06 eV, as in HSE06. The band gap in HSE06 is 2.99 eV, and without phonons nothing is absorbed between the two.", "The transition across r²SCAN+U's least direct gap, at the zone-boundary point k = (0, 1, 0), is weak: its Kane energy 2|p|²/m is 0.27 eV, as a mean over polarisations (0.00 along a, 0.81 along b and 0.00 along c). That is summed over the 2 transitions within about 0.03 eV of the lowest. The first transition at that point whose mean Kane energy is 1 eV or more lies 0.36 eV higher.", "Some polarisation reaches 1 per μm at 3.06 eV, and at 3.19 eV all of them do, a spread of 0.13 eV. By axis, it is first reached at 3.09 eV along a, 3.06 eV along b and 3.19 eV along c.", "Up to 10 eV, the mean ε₂, smoothed, has peaks of 5.2 at 3.7 eV, 5.4 at 5.4 eV, 4.5 at 6.5 eV and 5.2 at 8.9 eV.", "Sunlight (AM1.5G) offers 1.9 mA/cm² above the band gap of 2.99 eV, of which a film 500 nm thick on a mirror, with no reflection at its front, absorbs 1.5 by direct transitions. With only the radiative loss of a perfect absorber with that gap, a film's efficiency would be 3.6%.", "The remaining notes are on the crystal's structure and ground state.", "The magnetic order is undecided, since the lowest states are too close to rank with confidence.", "The gap depends on the order: in r²SCAN+U and on the same k-points, another state, with opposed spins and no net moment, has a gap that is 0.27 eV wider."]}, "run_times": {"this_property": ["HSE06 single point with band energies (26 atoms, 32 k-points, bands at 1 k-point, spin-polarised): 2.4 min on 16 vCPUs (Intel Xeon).", "r²SCAN+U single point with independent-particle optics (26 atoms, 144 k-points, 121 empty bands, spin-polarised): 4.5 min on one H100 GPU.", "r²SCAN+U single point with independent-particle optics (26 atoms, 144 k-points, 1 k-point for the optics, 86 empty bands, spin-polarised): 4.4 min on 4 vCPUs (Intel Xeon Platinum 8488C).", "Together these used 56 vCPU-minutes and 4.5 min of an H100."]}}